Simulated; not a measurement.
{"formula": "Rb2BaCdAs2", "space_group": "Pmc2_1", "property": "relaxed structure and formation energy", "method": {"name": "r²SCAN+rVV10", "program": "dft"}, "notes": ["The hull is built from a list of measured and predicted phases of these elements, in the same method. Most of those were relaxed by a learned potential and then loosely by DFT, which in a few left the potential's cell as it was.", "A label such as Rb1 counts that element's sites, in the structure's order.", "The formation energy is relative to bcc Rb, bcc Ba, hcp Cd and grey As.", "Our list of phases has no other structure of this formula, so none was compared."], "caution": "Some of these results are doubtful; see the notes after them.", "structure": {"cell": {"a": 4.832, "b": 9.694, "c": 8.145}, "sites": [["Rb", "2a", 0, 0.1632, 0], ["Rb", "2b", 0.5, 0.0767, 0.3206], ["Ba", "2a", 0, 0.4477, 0.3415], ["Cd", "2b", 0.5, 0.3249, 0.6819], ["As", "2a", 0, 0.1893, 0.5982], ["As", "2b", 0.5, 0.3974, 0.0463]], "relaxed_in": "r²SCAN+rVV10", "before_relaxation": {"source": "a calculated one from the Alexandria database", "space_group": "Pmc2_1", "cell": {"a": 4.876, "b": 9.93, "c": 8.407}, "sites": [["Rb", "2a", 0, 0.1675, 0], ["Rb", "2b", 0.5, 0.0862, 0.3316], ["Ba", "2a", 0, 0.4491, 0.357], ["Cd", "2b", 0.5, 0.3259, 0.6858], ["As", "2a", 0, 0.1893, 0.6062], ["As", "2b", 0.5, 0.3993, 0.0616]]}}, "values": {"formation_energy_eV_per_atom": -0.784, "energy_above_hull_meV_per_atom": 2, "cohesive_energy_eV_per_atom": 2.67, "band_gap_eV": 0.5, "gap_is_direct": false, "least_direct_gap_eV": 0.54, "density_g_per_cm3": 4.97, "volume_Å3_per_atom": 31.8, "magnetic_order": "none", "dimensions_of_bonding": 3, "is_polar": true, "nearest_neighbours_Å": {"Cd–As": 2.83, "Ba–As": 3.26, "Rb–As": 3.28}, "neighbours": {"Rb1": "4 As (1 at 3.28, 2 at 3.34 and 1 at 3.51 Å) [RbAs₄, with angles of 93, 108 and 130°]", "Rb2": "5 As (2 at 3.48, 1 at 3.83 and 2 at 3.97 Å), 4 Rb (2 at 3.65 and 2 at 3.66 Å) and 1 Cd at 3.80 Å", "Ba": "5 As (1 at 3.26, 2 at 3.30 and 2 at 3.44 Å) and 2 Cd at 3.52 Å [1 more As at 4.04 Å]", "Cd": "4 As (2 at 2.83, 1 at 2.91 and 1 at 3.05 Å) and 2 Ba at 3.52 Å [CdAs₄ tetrahedron, angles 99 to 117°]", "As1": "2 Cd at 2.83 Å (117° apart), 1 Ba at 3.26 Å and 6 Rb (4 at 3.28 to 3.51 and 2 at 3.97 Å)", "As2": "2 Cd at 2.91 and 3.05 Å, 4 Ba (2 at 3.30 and 2 at 3.44 Å) and 3 Rb (2 at 3.34 and 1 at 3.83 Å)"}, "shortest_distances_of_other_pairs_Å": {"Rb–Ba": 3.92}, "lowest_mixture_of_other_formulas": [{"formula": "Rb4CdAs2", "space_group": "R-3m", "share_of_atoms": 0.583, "formation_energy_eV_per_atom": -0.515, "structure_is_by_analogy": true}, {"formula": "Ba2CdAs2", "space_group": "Cmc2_1", "share_of_atoms": 0.417, "formation_energy_eV_per_atom": -1.164, "structure_is_from": "the Materials Project"}], "energy_above_that_mixture_meV_per_atom": 2}, "notes_on_the_results": {"notes": ["DFT reaches this structure both by itself and after a learned potential has taken the relaxation's first steps. No distortion of lower symmetry was looked for, except any that an order of spins or orbitals brings, so the crystal may be unstable against one.", "With a gap as narrow as this crystal's, r²SCAN+rVV10 can put the wrong valley lowest, as it does in Ge.", "Through its 5 As, Ba shares edges with 4 Ba and 4 Cd, and corners with 4 Ba (Ba–As–Ba 143°) and 2 Cd. Through its 4 As, Cd shares edges with 4 Ba, and corners with 2 Ba and 4 Cd (Cd–As–Cd 117 to 126°). That count leaves out Rb.", "No moments survive from a start with parallel spins.", "The band gap is indirect, from the zone-boundary point k = (0, 0.5, 0) to Γ. The least direct gap lies at Γ. Here k is in the reciprocal axes of the conventional cell.", "At its size, the gap in r²SCAN+rVV10 is typically 20 to 40% too narrow, by our tests, and can be under half the real one."], "on_the_method": {"known_error": "On compounds with a large volume per atom in our tests, it missed measured formation enthalpies by 0.06 eV per atom and volumes by 1.7% on average. Its competing phases and elements may have used any of our builds. Put on one zero, their energies agreed within 0.13 meV per atom in nine of ten, but about one magnetic run in fifty ended in another state."}}, "run_times": {"relaxation_and_ground_state": ["The learned potential PET-MAD, first guess at the structure, which DFT may not use (12 atoms): 20 s on 4 vCPUs (AMD EPYC).", "r²SCAN+rVV10 single point, 5 runs (12 atoms): from 31 s (24 k-points, spin-polarised) to 51 s (128 k-points) on 4 vCPUs (Intel Xeon), summing to 3.3 min.", "r²SCAN+rVV10 relaxation, 2 runs (12 atoms, 54 k-points): 7 s (2 steps) and 33 s (9 steps) on 16 vCPUs (Intel Xeon).", "r²SCAN+rVV10 relaxation (12 atoms, 24 k-points, 6 steps): 39 s on 4 vCPUs (Intel Xeon).", "r²SCAN+rVV10 single point with band energies (12 atoms, 60 k-points, bands at 88 k-points): 15 s on 16 vCPUs (AMD EPYC).", "r²SCAN+rVV10 single point with band energies (12 atoms, 60 k-points, bands at 8 k-points): 41 s on 4 vCPUs (Intel Xeon).", "Together these used 35 vCPU-minutes."]}}